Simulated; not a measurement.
{"formula": "SrGa2(P2O7)2", "space_group": "P-1", "property": "band gap", "method": {"name": "HSE06, without phonons or spin–orbit coupling, but for the values that name the coupling", "program": "dft"}, "notes": ["Coordinates of k are in the reciprocal axes of the conventional cell."], "structure": {"cell": {"a": 4.741, "b": 7.08, "c": 7.732, "alpha": 90.03, "beta": 87.32, "gamma": 73.15}, "sites": [["Sr", "1a", 0, 0, 0], ["Ga", "1b", 0, 0, 0.5], ["Ga", "1e", 0.5, 0.5, 0], ["P", "2i", 0.0362, 0.3766, 0.2434], ["P", "2i", 0.384, 0.2342, 0.6961], ["O", "2i", 0.0961, 0.1836, 0.3372], ["O", "2i", 0.117, 0.6453, 0.9235], ["O", "2i", 0.1777, 0.103, 0.7008], ["O", "2i", 0.1912, 0.4525, 0.6455], ["O", "2i", 0.317, 0.4319, 0.2072], ["O", "2i", 0.3748, 0.8154, 0.4429], ["O", "2i", 0.4896, 0.2433, 0.8809]], "relaxed_in": "r²SCAN", "starting_structure": "a guess, made by putting other elements into another crystal's structure, and relaxing or resizing it with learned potentials"}, "values": {"band_gap_eV": 6.72, "gap_type": "indirect", "valence_top_at": "zone-boundary point k = (0, 0.5, −0.5)", "conduction_bottom_at": "Γ", "least_direct_gap_eV": 6.79, "least_direct_gap_at": "Γ", "band_gap_with_spin_orbit_eV": 6.72}, "ground_state": {"method": "r²SCAN", "program": "dft", "energy_above_hull_meV_per_atom": 0, "band_gap_eV": 5.51, "magnetic_order": "none"}, "notes_on_the_results": {"notes": ["Spin–orbit coupling doesn't change the gap in r²SCAN on this structure, and so is taken not to change HSE06's."], "on_the_method": {"known_error": "In our tests on 19 crystals other than halides to which it gave over 6 eV, HSE06 missed the measured gap, mostly an edge of absorption, by 0.65 eV on average, and was usually too narrow."}}, "run_times": {"this_property": ["HSE06 single point with band energies (21 atoms, 24 k-points, bands at 4 k-points): 23 s on 16 vCPUs (AMD EPYC).", "r²SCAN+SOC single point with band energies (21 atoms, 40 k-points, with a search for the band edges over many further k-points): 18 s on 16 vCPUs (AMD EPYC).", "Together these used 11 vCPU-minutes.", "Of these, the runs added for a study of the band edges with spin–orbit coupling (methods run: r²SCAN+SOC) used 4.8 vCPU-minutes.", "A calculation may also rest on runs that weren't added for it."]}}